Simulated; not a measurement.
{"formula": "Cu3OF5", "space_group": "P-1", "property": "effective masses", "method": {"name": "r²SCAN without spin–orbit coupling or phonons, as the bare bands' conductivity masses, averaged over each edge's carriers at 300 K", "program": "The DFT code and BoltzTraP2 26.3.1"}, "notes": ["A carrier's mass is the harmonic mean over directions.", "The distance to the next band is the least at one k-point, among the states within 0.1 eV of the edge.", "The moments are held in their order, which a real crystal may have lost at 300 K. Another order, even of nearly the same energy, can halve or double a heavy mass.", "Values are capped at 50 mₑ. A heavier mass is only rough, and the interpolation's noise can make it far too light.", "The remaining notes are on the crystal's structure and ground state.", "r²SCAN can choose the wrong magnetic order, or give one to a crystal that really has none."], "caution": "Some of these results are doubtful; see the notes after them.", "structure": {"cell": {"a": 5.265, "b": 5.647, "c": 7.113, "alpha": 78.88, "beta": 75.46, "gamma": 73.93}, "sites": [["Cu", "1a", 0, 0, 0], ["Cu", "1b", 0, 0, 0.5], ["Cu", "2i", 0.3124, 0.3042, 0.1569], ["Cu", "2i", 0.3433, 0.3437, 0.6712], ["O", "2i", 0.0904, 0.0865, 0.2073], ["F", "2i", 0.014, 0.5935, 0.1742], ["F", "2i", 0.2347, 0.2069, 0.4922], ["F", "2i", 0.2995, 0.7109, 0.4876], ["F", "2i", 0.3612, 0.9698, 0.8625], ["F", "2i", 0.4595, 0.4773, 0.8455]], "relaxed_in": "r²SCAN", "starting_structure": "a calculated one from the Materials Project"}, "values": {"electron_mass_mₑ": 6.6, "electron_masses_by_direction_mₑ": {"along a": 2.6, "at 12° from the normal to the ab plane": 21, "at 4° from the normal to the ac plane": 47}, "electron_density_of_states_mass_mₑ": 9.6, "effective_density_of_conduction_states_at_300_K_per_cm3": 7.4e+20, "distance_to_the_next_conduction_band_of_its_spin_eV": 0.01, "hole_mass_mₑ": 6.7, "hole_masses_by_direction_mₑ": {"at 3° from c": 2.7, "at 10° from the normal to the bc plane": 14, "at 5° from the normal to the ac plane": "over 50"}, "hole_density_of_states_mass_mₑ": 7.6, "effective_density_of_valence_states_at_300_K_per_cm3": 5.3e+20, "distance_to_the_next_valence_band_of_its_spin_eV": 0.0}, "ground_state": {"method": "r²SCAN", "program": "dft", "energy_above_hull_meV_per_atom": 81, "magnetic_order": "antiferromagnetic"}, "notes_on_the_results": {"notes": ["Holes: 2.73 mₑ at 3° from c, 14.0 at 10° from the normal to the bc plane and 73 at 5° from the normal to the ac plane, with a harmonic mean of 6.65. Their density-of-states mass, with all bands and valleys, is 7.59 mₑ. At the edge's own wavevector, the next band of its spin lies 0.09 eV lower. Among the states within 0.1 eV of the edge, that vertical distance falls to zero.", "The gap of these bands, 0.26 eV, is well under HSE06's, 1.24, but HSE06 can overstate the gaps of such compounds, so either may be the nearer.", "The real crystal may be a metal, without these band edges.", "The magnetic cell is twice as large as the crystal's primitive cell. That folds the bands, so the next band can be the same one, brought from another wavevector.", "The remaining notes are on the crystal's structure and ground state.", "Another structure of this formula, one from the Materials Project in space group P-1 too but with its atoms arranged differently, lies 10 meV per atom below the crystal.", "Without a U, the gap in r²SCAN of a compound with moments on an open d shell can be several times too narrow."], "on_the_method": {"known_error": "We have no test on magnets or on bands as narrow as its electrons' and holes', whose masses depend strongly on the functional, and whose real carriers often hop as small polarons."}}, "run_times": {"this_property": ["r²SCAN single point with band energies, 8 runs (36 atoms, 240 k-points, spin-polarised): from 1.8 min (bands at 74 k-points) to 3.0 min (bands at 160 k-points) on 16 vCPUs (AMD EPYC), summing to 19 min.", "BoltzTraP2, band interpolation and Boltzmann transport (36 atoms, 24 bands, 472 irreducible k-points): 12 s on 4 vCPUs (AMD EPYC).", "Together these used 5.1 vCPU-hours."]}}